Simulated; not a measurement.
{"formula": "EuYbSn", "space_group": "P6_3/mmc", "property": "magnetic ground state among collinear orders", "method": {"name": "r²SCAN", "program": "dft", "known_error": "On compounds whose moments are Eu's in our tests, it told rightly whether a magnet has a net moment or is an antiferromagnet in 40 of 65, gave a net moment to 25 of the 51 antiferromagnets, and gave moments to all 6 that have no magnetic order. Its competing phases and elements may have used any of our builds. Put on one zero, their energies agreed within 0.13 meV per atom in nine of ten, but about one magnetic run in fifty ended in another state."}, "notes": ["The moments are spins alone, and a site's is that within a sphere whose radius is about 0.4 of its atom's shortest bond.", "The values with spin–orbit coupling rest on a further run, with no atom moved and the spins started along c. All the others leave it out.", "The polarisation is averaged over about 0.1 eV.", "Eu's filled 4f levels lie too high, and can add states of one spin at the Fermi level, so the polarisation may be far too large.", "r²SCAN puts Eu's filled 4f levels too high, which narrows the gap of a compound of divalent Eu or closes it, and its volume can be 5% too small. r²SCAN binds trivalent Yb too weakly, by about 0.6 eV for each Yb atom beyond its usual error, and divalent YbCl₂ by 0.4, in our tests against measurement. It also puts Yb's filled 4f levels too high, which narrows the gap of a compound of divalent Yb or closes it.", "r²SCAN can choose the wrong magnetic order in a metal."], "caution": "Some of these results are doubtful; see the notes after them.", "structure": {"cell": {"a": 5.427, "c": 7.092}, "sites": [["Eu", "2a", 0, 0, 0], ["Yb", "2c", "1/3", "2/3", 0.25], ["Sn", "2d", "1/3", "2/3", 0.75]], "relaxed_in": "r²SCAN", "starting_structure": "a calculated one from the Alexandria database"}, "values": {"magnetic_order": "ferromagnetic", "kind_of_order_is_decided_in_this_method": true, "net_moment_μB_per_formula_unit": 7.04, "magnetisation_T": 0.91, "site_moments_μB": {"Eu": 7.04, "Yb": -0.13, "Sn": -0.12}, "spin_polarisation_at_fermi_level_percent": 88, "with_spin_orbit": {"sizes_of_spin_moments_μB": {"Eu": 7.03}, "net_spin_moment_μB_per_formula_unit": 7.1}, "without_it_on_the_same_k_points": {"sizes_of_spin_moments_μB": {"Eu": 7.04}, "net_spin_moment_μB_per_formula_unit": 7.05}, "list_of_orders": [{"order": "parallel spins", "energy_meV_per_magnetic_atom": 0}, {"order": "spins opposed in none of the Eu–Eu pairs at 3.55 Å and 2/3 at 5.43 Å", "energy_meV_per_magnetic_atom": 13.1}, {"order": "spins opposed in half of the Eu–Eu pairs at 3.55 Å and none at 5.43 Å", "energy_meV_per_magnetic_atom": 36}, {"order": "spins opposed in half of the Eu–Eu pairs at 3.55 Å and 2/3 at 5.43 Å", "energy_meV_per_magnetic_atom": 48}, {"order": "spins opposed in all of the Eu–Eu pairs at 3.55 Å and 2/3 at 5.43 Å", "energy_meV_per_magnetic_atom": 76}]}, "ground_state": {"method": "r²SCAN", "program": "dft", "energy_above_hull_meV_per_atom": 0}, "notes_on_the_results": {"notes": ["By their coarse meshes of k-points, the list's energies can be several meV off.", "This is the lowest state found from six collinear starts. The list's distances and energies, per Eu, are from rougher runs with fewer k-points, on the structure relaxed from parallel spins. With the full k-points, and relaxed only where that promised a gain, the best other state lies 13.8 meV per Eu higher. The list leaves out further states, from +78 up.", "Spin–orbit coupling takes the ground state's density of states at the Fermi level from 0.98 to 2.96 per eV per atom. So large a change may come from a sharp peak, and is then unreliable."]}}